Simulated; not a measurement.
{"formula": "HoAuAl", "space_group": "Pnma", "property": "electron–phonon coupling and superconductivity", "method": {"name": "Harmonic phonons and their coupling to the electrons by linear response in r²SCAN, without spin–orbit coupling, and then the isotropic Eliashberg equations, with an assumed μ* of 0.13, the conventional value (arXiv:cond-mat/9604124), which we take at the phonons' root mean square energy", "program": "our DFT code", "known_error": "In our tests on 39 superconductors it gave 0.3 to 5.5 times the measured transition temperature, and typically 1.3 times, on 20 its λ was typically 1.5 times the value inferred from experiment, and a few metals that hardly superconduct, or don't, got transitions of up to 12 K, but no crystal in those tests has 4f moments."}, "notes": ["The mesh of phonons stands for a supercell 12 Å wide. The electrons' smearing of 0.4 eV, with which the phonons were calculated, can hide a weak charge-density wave. For the sums over the Fermi surface, the phonons and their coupling were interpolated onto a much denser mesh.", "With an eighth of the points on the mesh for the Fermi surface, λ comes out within 1%, and the transition within 0.1 K. The full mesh's density of states is within 3% of the converged one. The phonons' own mesh wasn't refined. At q = (0, 0, 0.5), q = (0, 0.5, 0.5), q = (0.5, 0, 0.5) and q = (0.5, 0.5, 0.5) in the reciprocal axes of the cell that is given, where a distortion would double the primitive cell, the phonons are merely interpolated, so an instability there could be missed.", "The 4f moments of Ho, which would break the pairs and could remove any transition, are left out. Spin–orbit coupling is left out, which may matter with Au.", "Our own script gets the gap at 0 K, which is Δ and not 2Δ, from the isotropic transition by Mitrović's fit, the coherence length from that gap, and the penetration depth from λ and the plasma energy, as means over directions for a crystal without defects.", "The remaining notes are on the crystal's structure and ground state.", "Ho is calculated as trivalent, with its 4f electrons held in the core, so their moment and levels are left out. Its PAW file is pslibrary's, regenerated with an added f projector that was set by agreement with VASP.", "The ground state's values with spin–orbit coupling are our DFT code's without it, plus the changes that VASP finds in r²SCAN, since our DFT code can't add it with our PAW files that hold 4f electrons in the core."], "caution": "Some of these results are doubtful; see the notes after them.", "values": {"electron_phonon_coupling_lambda": 0.5, "lambda_by_the_element_that_moves": {"Ho": 0.19, "Au": 0.2, "Al": 0.11}, "three_lowest_branches_share_of_lambda_percent": 21, "most_strongly_coupled_share_of_the_zone_that_gives_half_of_lambda_percent": 45, "superconducting_temperature_without_4f_moments_K": 0.84, "superconducting_temperature_at_other_mu_star_without_4f_moments_K": {"0.10": 1.4, "0.16": 0.44}, "superconducting_temperature_anisotropic_without_4f_moments_K": 0.95, "superconducting_temperature_by_mcmillans_formula_without_4f_moments_K": 0.98, "superconducting_temperature_by_allen_and_dynes_formula_without_4f_moments_K": 1.0, "superconducting_gap_without_4f_moments_meV": 0.13, "london_penetration_depth_without_4f_moments_nm": 67, "coherence_length_without_4f_moments_nm": 480, "sommerfeld_coefficient_with_phonon_enhancement_mJ_per_K2_per_mol_of_formula_units": 5.6, "states_of_both_spins_at_fermi_level_per_eV_per_atom": 0.53, "plasma_energy_eV": 3.6, "root_mean_square_fermi_speed_1e6_m_per_s": 0.44, "coupling_weighted_logarithmic_mean_phonon_energy_meV": 12, "coupling_weighted_root_mean_square_phonon_energy_meV": 16, "lambda_times_mean_square_phonon_energy_meV2": 140, "phonon_energy_below_which_half_of_lambda_lies_meV": 10, "highest_phonon_energy_meV": 38}, "structure": {"cell": {"a": 7.147, "b": 4.422, "c": 7.732}, "sites": [["Ho", "4c", 0.0084, 0.25, 0.1977], ["Au", "4c", 0.2858, 0.25, 0.9052], ["Al", "4c", 0.1727, 0.25, 0.5782]], "relaxed_in": "r²SCAN", "starting_structure": "a calculated one from the Materials Project"}, "ground_state": {"method": "r²SCAN", "program": "our DFT code", "energy_above_hull_meV_per_atom": 0, "magnetic_order_without_4f_moments": "none"}, "notes_on_the_results": {"notes": ["The density of states is averaged over much less than 0.1 eV, and a mean over that range differs from it.", "The anisotropic transition temperature is from equations that let the gap vary over the Fermi surface, and follow the density of states away from the Fermi level. At a quarter of that temperature, the middle 90% of the states at the Fermi level have gaps of 0.120 to 0.181 meV, a spread of 43% of their mean. With a transition under 1 K, that spread is unsure, and isn't among the values."]}, "run_times": {"this_property": ["Our DFT code, r²SCAN single point, 2 runs (12 atoms): 9 s (54 k-points) and 25 s (360 k-points) on 4 vCPUs (AMD EPYC).", "Our DFT code, r²SCAN relaxation (12 atoms, 160 k-points, 4 steps): 10 s on 16 vCPUs (AMD EPYC).", "Our DFT code, r²SCAN DFPT electron–phonon coupling with its ground state, Boltzmann resistivity and Eliashberg equations (12 atoms, 216 k-points, 8-point q-mesh, 4,096-point fine k- and q-mesh): 75 min on 60 vCPUs (Intel Xeon).", "Together these used 75 vCPU-hours."]}}